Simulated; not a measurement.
{"formula": "Ti4WAu3", "space_group": "P4/mmm", "property": "relaxed structure and formation energy", "method": {"name": "r²SCAN", "program": "our DFT code", "known_error": "On alloys and other crystals with few anions or none in our tests, it missed measured formation enthalpies by 0.05 eV per atom and volumes by 1.5% on average. Its competing phases and elements may have used any of our builds. Put on one zero, their energies agreed within 0.13 meV per atom in nine of ten, but about one magnetic run in fifty ended in another state."}, "notes": ["A learned potential took the relaxation's first steps, and DFT finished it. No distortion of lower symmetry was looked for, except any that an order of spins or orbitals brings, so the crystal may be unstable against one.", "The values with spin–orbit coupling rest on a further run, with no atom moved and the spins started along c. All the others leave it out. In our tests on six compounds, our DFT code and VASP differed by 0.01 eV per atom on average in the coupling's effect on the formation energy.", "The hull is built from a list of measured and predicted phases of these elements, in the same method. Most of those were relaxed by a learned potential and then loosely by DFT, which in a few left the potential's cell as it was.", "In our tests the cohesive energies of 22 transition metals missed by 0.4 eV per atom on average, and a compound carries its elements' errors in proportion.", "The states at the Fermi level are averaged over about 0.1 eV.", "A label such as Ti1 counts that element's sites, in the structure's order.", "The formation energy is relative to ω-Ti (lower in r²SCAN than its usual form), bcc W and fcc Au.", "Our list of phases has no other structure of this formula, so none was compared.", "r²SCAN can give a metal moments that are too large, or that the real one lacks, and can choose the wrong order."], "caution": "Some of these results are doubtful; see the notes after them.", "values": {"formation_energy_eV_per_atom": -0.333, "energy_above_hull_meV_per_atom": 67, "cohesive_energy_eV_per_atom": 4.95, "band_gap_eV": 0.0, "states_at_fermi_level_per_eV_per_atom": 0.88, "unenhanced_sommerfeld_coefficient_mJ_per_K2_per_mol_of_atoms": 2.07, "density_g_per_cm3": 11.9, "volume_Å3_per_atom": 16.85, "magnetic_order": "ferromagnetic", "kind_of_order_is_decided_in_this_method": false, "net_moment_μB_per_formula_unit": 2.81, "formation_energy_with_spin_orbit_eV_per_atom": -0.357, "band_gap_with_spin_orbit_eV": 0.0, "states_at_fermi_level_with_spin_orbit_per_eV_per_atom": 0.86, "dimensions_of_bonding": 3, "is_polar": false, "nearest_neighbours_Å": {"Ti–W": 2.69, "Ti–Au": 2.8}, "neighbours": {"Ti1": "4 W at 2.69 Å, 4 Au at 2.80 Å and 5 Ti (1 at 3.03 and 4 at 3.15 Å)", "Ti2": "8 Au (4 at 2.85 and 4 at 2.87 Å) and 4 Ti at 3.15 Å", "W": "8 Ti at 2.69 Å, 4 W at 3.15 Å and 2 Au at 3.22 Å", "Au1": "8 Ti at 2.85 Å and 4 Au at 3.15 Å", "Au2": "8 Ti (4 at 2.80 and 4 at 2.87 Å), 4 Au at 3.15 Å and 1 W at 3.22 Å"}, "lowest_mixture_of_other_formulas": [{"formula": "TiAu", "space_group": "Pmma", "share_of_atoms": 0.65, "formation_energy_eV_per_atom": -0.478, "structure_is_from": "the Materials Project"}, {"formula": "Ti3Au", "space_group": "Pm-3n", "share_of_atoms": 0.2, "formation_energy_eV_per_atom": -0.387, "structure_is_from": "the Materials Project"}, {"formula": "TiW5", "space_group": "Cmmm", "share_of_atoms": 0.15, "formation_energy_eV_per_atom": -0.078, "structure_is_by_analogy": true}], "energy_above_that_mixture_meV_per_atom": 67}, "structure": {"cell": {"a": 3.149, "c": 13.601}, "sites": [["Ti", "2g", 0, 0, 0.1115], ["Ti", "2g", 0, 0, 0.3697], ["W", "1c", 0.5, 0.5, 0], ["Au", "1d", 0.5, 0.5, 0.5], ["Au", "2h", 0.5, 0.5, 0.2369]], "relaxed_in": "r²SCAN", "before_relaxation": {"source": "a calculated one from the Alexandria database", "space_group": "P4/mmm", "cell": {"a": 3.188, "c": 13.456}, "sites": [["Ti", "2g", 0, 0, 0.1118], ["Ti", "2g", 0, 0, 0.37], ["W", "1c", 0.5, 0.5, 0], ["Au", "1d", 0.5, 0.5, 0.5], ["Au", "2h", 0.5, 0.5, 0.2403]]}}, "notes_on_the_results": {"notes": ["The magnetic order is undecided, since the lowest states are too close to rank with confidence."]}, "run_times": {"relaxation_and_ground_state": ["The learned potential PET-MAD, first guess at the structure, which DFT may not use (8 atoms): 9 s on 4 vCPUs (Intel Xeon).", "Our DFT code, r²SCAN single point, 11 runs: from 8 s (8 atoms, 256 k-points, light settings) to 71 s (8 atoms, 676 k-points, spin-polarised) on 4 vCPUs, summing to 7.2 min.", "Our DFT code, r²SCAN single point, 6 runs (spin-polarised): from 14 s (16 atoms, 128 k-points, light settings) to 42 s (32 atoms, 64 k-points, light settings) on 16 vCPUs, summing to 2.6 min.", "Our DFT code, r²SCAN relaxation, 2 runs (spin-polarised): 18 s (8 atoms, 288 k-points, 6 steps) and 1.8 min (16 atoms, 338 k-points, 5 steps) on 16 vCPUs (Intel Xeon).", "Our DFT code, r²SCAN single point with band energies (8 atoms, 676 k-points, bands at 175 k-points, spin-polarised): 26 s on 16 vCPUs (Intel Xeon).", "Our DFT code, r²SCAN single point with density of states (8 atoms, 243 k-points, 1,944-point k-mesh for the density of states, spin-polarised): 14 s on 16 vCPUs (Intel Xeon).", "Our DFT code, r²SCAN+SOC single point with density of states (8 atoms, 243 k-points, 1,944-point k-mesh for the density of states): 40 s on 16 vCPUs (Intel Xeon).", "Together these used 2.1 vCPU-hours."]}}